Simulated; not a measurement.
{"formula": "TbPO4", "space_group": "I4_1/amd", "property": "the phonon spectrum, its stability, and the vibrational entropy and zero-point energy", "method": {"name": "harmonic phonons, starting from the crystal as relaxed in r²SCAN", "program": "dft", "settings": {"functional": "PBEsol"}, "run_in": "PBEsol", "as_run": ["The crystal was first relaxed again in that method, from 12.08 to 12.01 Å³ per atom.", "The LO–TO splitting is from Born charges and ε∞ found by perturbation theory with PBEsol."], "by_quantity": ["standard entropy: PBEsol, harmonic, at 298 K, on the crystal relaxed again in that", "heat capacity: PBEsol, harmonic, at constant volume, at 298 K, on the crystal relaxed again in that", "highest phonon at Γ without LO–TO splitting: PBEsol, harmonic, on the crystal relaxed again in that"], "in_general": "Force constants come from frozen waves, after relaxing the crystal again if the functional is another, and the LO–TO splitting from Born charges. Anharmonicity is left out, so a structure that heat keeps stable can have imaginary modes. Soft modes depend strongly on the cell, and therefore on the functional. Nine in ten simple crystals' entropies lie within 6% of measured ones (76 tests; CRC Handbook; Robie and Hemingway, 1995). The DFT code gives the forces and Born charges. Our own scripts find the force constants and frequencies at the calculated wavevectors. phonopy interpolates between them, and the scripts sum over its modes.", "caveats": ["Our PAW files hold the 4f electrons of Tb in the core, as those of a trivalent ion, so its 4f moments and levels are left out unless a method treats that shell by name."]}, "notes": ["Harmonic phonons with PBEsol, by frozen waves at 4 distinct wavevectors, interpolated by phonopy from a superlattice that is at least 11 Å across. The crystal was first relaxed again in that method, from 12.08 to 12.01 Å³ per atom. The LO–TO splitting is from Born charges and ε∞ found by perturbation theory with PBEsol.", "Dispersion: every mode's frequency in cm⁻¹ along three lines from Γ, in the reciprocal axes of the conventional cell, up to the wave that doubles the primitive cell. A point with * is interpolated. At ζ = 0 the modes have the field of a long wave along that line."], "values": {"has_no_imaginary_phonon_by_PBEsol": true, "lowest_optical_phonon_at_Γ_(negative_if_imaginary)_by_PBEsol_in_cm⁻¹": 110, "highest_phonon_at_Γ_without_the_LO_shift_by_PBEsol_in_cm⁻¹": 1035, "lowest_phonon_among_the_waves_that_double_the_cell_(negative_if_imaginary)_by_PBEsol_in_cm⁻¹": 55, "most_imaginary_phonon_(negative_or_0_if_there_is_none)_by_PBEsol_in_cm⁻¹": 0, "top_of_the_phonon_spectrum_by_PBEsol_in_cm⁻¹": 1158, "mean_phonon_frequency_by_PBEsol_in_cm⁻¹": 465, "ratio_of_the_lowest_phonon_gap's_upper_edge_to_its_lower_(1_if_there_is_no_gap)_by_PBEsol": 1.05, "zero-point_energy_by_PBEsol_in_meV_per_atom": 86.5, "vibrational_entropy_at_298_K_by_PBEsol_in_J/(K·mol_of_atoms)": 17.0, "harmonic_heat_capacity_at_298_K_by_PBEsol_in_J/(K·mol_of_atoms)": 16.8}, "structure": {"origin_choice": 2, "cell": {"a": 6.926, "c": 6.043}, "sites": [["Tb", "4a", 0, 0.75, 0.125], ["P", "4b", 0, 0.25, 0.375], ["O", "16h", 0, 0.0758, 0.2163]], "relaxed_in": "r²SCAN", "starting_structure": "a measured one from the Crystallography Open Database"}, "notes_on_the_results": {"notes": ["Structure in PBEsol: {\"group\": \"I4_1/amd\", \"origin\": 2, \"cell\": {\"a\": 6.918, \"c\": 6.023}, \"sites\": [[\"Tb\", \"4a\", 0, 0.75, 0.125], [\"P\", \"4b\", 0, 0.25, 0.375], [\"O\", \"16h\", 0, 0.0749, 0.2147]]} Neighbours: Tb has 8 O (4 at 2.31 and 4 at 2.38 Å) [distorted TbO₈ triangular dodecahedron]. P has 4 O at 1.55 Å. O has 1 P at 1.55 Å and 2 Tb at 2.31 and 2.38 Å. The shortest Tb–Tb distance is 3.77 Å.", "Stability: no mode is imaginary at the wavevectors that were calculated, and the interpolation finds none between them, though it can miss a weak instability to a uniform strain.", "At Γ the optical modes are at 110, 129 (×2), 142, 182 (×2), 196 (×2), 217, 271, 291 (×2), 296, 311, 326 (×2), 391, 468, 493 (×2), 536, 547 (×2), 604, 624, 957, 967 (×2), 969, 993 (×2), 1034 and 1035 cm⁻¹. That is without the field of a longitudinal wave, with which the highest is 1158 cm⁻¹. No mode elsewhere is higher.", "On the zone's boundary, where a wave doubles the cell, the lowest mode at each point is 55 cm⁻¹ at q = (0, 0, 1), 79 cm⁻¹ at q = (1/2, 0, 1/2) and 102 cm⁻¹ at q = (1/2, 1/2, 0). The softest has 73% of its kinetic energy on Tb and 18% on O, and moves the atoms mostly perpendicular to c. Tb moves furthest. Here q is in the reciprocal axes of the conventional cell.", "Branches, with each element's share of their kinetic energy: 12 from 0 to 257 cm⁻¹ (46% Tb, 45% O); 8 from 271 to 391 cm⁻¹ (83% O, 12% P); 6 from 468 to 553 cm⁻¹ (83% O, 16% P); 2 from 604 to 649 cm⁻¹ (73% O, 26% P); 8 from 950 to 1158 cm⁻¹ (69% O, 31% P). The widest gap between them spans 301 cm⁻¹. The lowest gap runs from 257 to 271 cm⁻¹, and the frequency of its upper edge is 1.05 times that of its lower edge.", "The mean frequency is 465 cm⁻¹. By element it is 149 for Tb, 635 for P and 502 for O. At 298 K the root-mean-square displacement along one axis, averaged over all directions, is 0.062 Å for Tb, 0.061 Å for P and 0.084 Å for O.", "The zero-point energy is 86.5 meV per atom, and the vibrational free energy, with it, is 63 meV per atom at 298 K, −13 at 600 K and −166 at 1000 K. At 298 K the entropy is 17.0 and the heat capacity at constant volume 16.8 J/(K·mol of atoms), which is 67% of 3R. These leave out anharmonicity and thermal expansion.", "Along (ζ, 0, 0), ζ = 0: 0 (×3), 110, 129 (×2), 142, 182 (×2), 196, 217, 257, 271, 291 (×2), 296, 311, 326, 346, 391, 468, 493, 509, 536, 547 (×2), 604, 624, 957, 967, 969, 993 (×2), 1034, 1035, 1092; ζ = 1/2*: 42, 88, 122, 135, 136, 138, 156, 183, 196 (×2), 206, 225, 277, 279, 294, 302, 307, 316, 335, 370, 493, 496, 511, 525, 536, 552, 614, 626, 955, 961, 964, 992, 1000, 1030, 1052, 1085; ζ = 1: 55 (×2), 117 (×2), 149 (×2), 190 (×2), 198 (×2), 203 (×2), 281 (×2), 298 (×2), 311 (×2), 343 (×2), 491 (×2), 506 (×2), 553 (×2), 620 (×2), 958 (×2), 959 (×2), 1009 (×2), 1080 (×2).", "Along (ζ, ζ, 0), ζ = 0: as above; ζ = 1/4*: 66, 74, 88, 125, 126, 141, 145, 186, 189, 194, 211, 241, 273, 284, 294, 297, 319, 320, 335, 380, 484, 504, 516, 526, 534, 546, 611, 623, 953, 964, 971, 988, 1016, 1035, 1036, 1084; ζ = 1/2: 102 (×2), 124 (×2), 144 (×2), 173 (×2), 196 (×2), 211 (×2), 279 (×2), 303 (×2), 305 (×2), 353 (×2), 506 (×2), 518 (×2), 534 (×2), 619 (×2), 956 (×2), 980 (×2), 1036 (×2), 1056 (×2).", "Along (0, 0, ζ), ζ = 0: 0 (×3), 110, 129 (×2), 142, 182 (×2), 196 (×2), 217, 291 (×2), 296, 311, 326 (×2), 374, 391, 468, 493 (×2), 536, 547 (×2), 624, 637, 957, 967 (×2), 969, 993 (×2), 1035, 1158; ζ = 1/2*: 77 (×2), 114 (×2), 139, 164, 171 (×2), 175, 202 (×2), 226, 285, 294 (×2), 300, 320, 336 (×2), 375, 475, 495 (×2), 499, 539 (×2), 634, 648, 961, 962, 973 (×2), 989 (×2), 1023, 1148; ζ = 1: 55 (×2), 117 (×2), 149 (×2), 190 (×2), 198 (×2), 203 (×2), 281 (×2), 298 (×2), 311 (×2), 343 (×2), 491 (×2), 506 (×2), 553 (×2), 620 (×2), 958 (×2), 959 (×2), 1009 (×2), 1080 (×2)."]}, "run_times": {"this_calculation": ["PBEsol single point, 30 runs: from 3 s (12 atoms, 4×4×4 k-mesh) to 29 s (24 atoms, 32 k-points) on 4 vCPUs, summing to 9.1 min.", "PBEsol relaxation (12 atoms, 4×4×4 k-mesh, 7 steps): 13 s on 4 vCPUs (AMD EPYC).", "PBEsol single point with band energies, 3 runs (12 atoms, 4×4×4 k-mesh): from 4 s (bands at 9 k-points) to 12 s (bands at 60 k-points) on 4 vCPUs (AMD EPYC), summing to 20 s.", "PBEsol DFPT permittivity and Born charges with their ground state (12 atoms, 4×4×4 k-mesh): 53 s on 4 vCPUs (AMD EPYC).", "phonopy, phonon spectrum and thermal properties from given force constants (12 atoms): 3 s on 4 vCPUs (AMD EPYC).", "phonopy, phonon dispersion from given force constants (12 atoms): 2 s on 4 vCPUs (AMD EPYC).", "Together these used 42 vCPU-minutes."]}}